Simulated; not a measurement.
{"formula": "Bi2Se2S", "space_group": "R3m", "property": "point defect", "of": {"defect": "F on Se's site", "site": ["Se", "3a", 0, 0, 0.3876]}, "method": {"name": "r²SCAN+rVV10 supercell at one k-point, searched from several starting structures in PBEsol, corrected for its size, and set against HSE06's band edges", "program": "VASP 6.6.1, with our DFT code for the band edges and the permittivity, and pydefect 0.10.1 for the correction"}, "notes": ["Charges from +1 to −1 were calculated, in a supercell of 50 atoms whose images lie 10.9 Å apart. There, at one mean-value k-point, away from Γ, VASP relaxed eleven defect structures with PBEsol, and then, with r²SCAN+rVV10, the best at each charge that the defect held. A relaxation stops, often at its first step in the second functional, once it is predicted to gain under 4 meV more in the first or 8 meV in the second, and that gain is counted. One that runs out of steps may have up to 50 meV left. The size correction (after Kumagai and Oba) uses a static permittivity of 13 to 83 by axis. Of two sites it is on the one that is lowest at a charge of +1, by 0.29 eV in PBEsol. Its other charges were started only there, and on another site its levels may differ.", "Only the nearest neighbours are listed, so longer bonds may be left out.", "The remaining notes are on the crystal's structure and ground state.", "The ground state's two gaps alone don't show whether spin–orbit coupling has inverted the bands.", "Without spin–orbit coupling, the gap in r²SCAN+rVV10 of a compound of Pb, Bi or Po can be far wider than the real one, as it is in PbTe and Bi₂Te₃.", "With spin–orbit coupling a gap in r²SCAN+rVV10 is usually too narrow, unless the bands are inverted, so it needn't be nearer the real one than the gap without."], "caution": "Some of these results are doubtful; see the notes after them.", "values": {"host_band_gap_eV": 1.11, "stable_charges": [1, 0], "transition_levels": [{"charges": "+1/0", "above_valence_band_eV": 1.11, "below_conduction_band_eV": 0.0, "kind": "shallow donor"}], "formation_energy_with_fermi_level_at_valence_band_top_eV": {"+1": -0.16, "0": 0.95}, "formation_energy_with_fermi_level_in_mid_gap_eV": 0.39, "growth_for_these_energies": {"favours_the_defect": "most", "chemical_potentials_from_elements_at_0_K_eV": {"F": -3.56, "Se": -0.73}, "in_equilibrium_with": ["the phases into which the crystal would decompose, in its place", "elemental Bi", "solid Bi₂Se₃ from the Materials Project", "solid BiF₃ from the Materials Project"]}}, "structure": {"cell": {"a": 4.104, "c": 28.899}, "sites": [["Bi", "3a", 0, 0, 0], ["Bi", "3a", 0, 0, 0.1981], ["Se", "3a", 0, 0, 0.3876], ["Se", "3a", 0, 0, 0.5985], ["S", "3a", 0, 0, 0.8168]], "relaxed_in": "r²SCAN+rVV10", "starting_structure": "a calculated one from the Open Quantum Materials Database"}, "ground_state": {"method": "r²SCAN+rVV10", "program": "our DFT code", "energy_above_hull_meV_per_atom": 23, "magnetic_order": "none"}, "notes_on_the_results": {"notes": ["Aligned by the mean electrostatic potential, HSE06's valence-band top lies 0.19 eV below r²SCAN+rVV10's, and its conduction-band bottom 0.06 eV above r²SCAN+rVV10's, whose gap is 0.87 eV with the supercell's settings. These values leave out spin–orbit coupling, which narrows the ground state's gap by 0.65 eV. Unless it is said below, a deep level stays put while those edges move, so its depth changes by that edge's shift.", "The level (+1/0) is shallow: no deeper state of its electron was found by a search that began in PBEsol, and a hydrogen-like model with a calculated band mass of 0.21 free-electron masses binds it by under 0.01 eV.", "At a charge of +1, it has 3 Bi at 2.49 to 2.52 Å, where Se had 3 Bi at 2.84 Å, and lies 0.9 Å off the site.", "These energies put the crystal 21 meV per atom above its competing phases of other formulas, which is within the functional's error, so it is taken as level with them, which narrows the chemical potentials' range or fixes them.", "At a charge of −1 the extra electrons spread widely from each of the search's usual starting structures that settled in PBEsol, whose conduction band lies too low. So four distorted starting structures were relaxed again at a k-point where that band lies 0.33 eV higher. None gave a settled structure with those electrons localised in the gap. A DX centre isn't ruled out.", "F₂ is taken as no richer than at 1000 K and 1 bar, and all else is at 0 K. With the Fermi level less than 0.16 eV above the valence-band top its energy is below zero, so it would form until it had pushed the Fermi level back.", "The remaining notes are on the crystal's structure and ground state.", "The crystal lies 23 meV per atom above another structure of this formula, one built by analogy with a form of Bi₂Te₂S, in space group R-3m."], "on_the_method": {"known_error": "Twenty donors' levels were 0.15 eV from measured ones on average, but the seven deeper than 0.1 eV were 0.4 off and the worst 1.4; formation energies were 0.5 eV off for Schottky and Frenkel pairs, nearly all in halides, and a like calculation of neutral oxygen vacancies was 0.8 eV off."}}, "run_times": {"this_property": ["Our DFT code, r²SCAN single point, 2 runs (5 atoms): 7 s (100 k-points) and 9 s (338 k-points) on 4 vCPUs (AMD EPYC).", "Our DFT code, r²SCAN single point with band energies, 2 runs (5 atoms, 200 k-points): 10 s (bands at 7 k-points) and 19 s (bands at 104 k-points) on 4 vCPUs (AMD EPYC).", "Our DFT code, HSE06 single point with band energies (5 atoms, 121 k-points, bands at 5 k-points): 90 s on 16 vCPUs (AMD EPYC).", "Our DFT code, r²SCAN single point with band energies (5 atoms, 144 k-points, bands at 4 k-points): 7 s on 4 vCPUs (AMD EPYC).", "Our DFT code, r²SCAN DFPT Γ-point phonons, permittivity and Born charges with their ground state (5 atoms, 200 k-points, 675-point k-mesh for the density and further k-points of its own for the field's response): 69 s on 16 vCPUs (AMD EPYC).", "pydefect, finite-size charge corrections, 10 runs: 2 to 3 s each on 4 vCPUs, summing to 23 s.", "Its runs, timed or not, include those on the perfect crystal, and any on an element, but not those behind its hull of competing phases."]}}